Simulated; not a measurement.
{"formula": "Sc3SnC", "space_group": "Pm-3m", "property": "electron–phonon coupling and superconductivity", "method": {"name": "Harmonic phonons and their coupling to the electrons by linear response in r²SCAN, without spin–orbit coupling, and then the isotropic Eliashberg equations, with an assumed μ* of 0.13, the conventional value (arXiv:cond-mat/9604124), which we take at the phonons' root mean square energy", "program": "dft", "known_error": "In our tests on 39 superconductors it gave 0.3 to 5.5 times the measured transition temperature, and typically 1.3 times, on 20 its λ was typically 1.5 times the value inferred from experiment, and a few metals that hardly superconduct, or don't, got transitions of up to 12 K."}, "notes": ["The mesh of phonons stands for a supercell 14 Å wide. The electrons' smearing of 0.4 eV, with which the phonons were calculated, can hide a weak charge-density wave. For the sums over the Fermi surface, the phonons and their coupling were interpolated onto a much denser mesh.", "A transition temperature of zero means that none was found down to 0.1 K."], "caution": "Some of these results are doubtful; see the notes after them.", "structure": {"cell": {"a": 4.523}, "sites": [["Sc", "3c", 0, 0.5, 0.5], ["Sn", "1a", 0, 0, 0], ["C", "1b", 0.5, 0.5, 0.5]], "relaxed_in": "r²SCAN", "starting_structure": "a calculated one from the Materials Project"}, "values": {"electron_phonon_coupling_lambda": 0.19, "lambda_by_the_element_that_moves": {"Sc": 0.16, "Sn": 0.01, "C": 0.02}, "three_lowest_branches_share_of_lambda_percent": 5, "most_strongly_coupled_share_of_the_zone_that_gives_half_of_lambda_percent": 36, "superconducting_temperature_K": 0.0, "superconducting_temperature_at_other_mu_star_K": {"0.10": 0, "0.16": 0}, "superconducting_temperature_anisotropic_K": 0.0, "sommerfeld_coefficient_with_phonon_enhancement_mJ_per_K2_per_mol_of_formula_units": 7.3, "states_of_both_spins_at_fermi_level_per_eV_per_atom": 0.52, "plasma_energy_eV": 3.0, "root_mean_square_fermi_speed_1e6_m_per_s": 0.35, "coupling_weighted_logarithmic_mean_phonon_energy_meV": 28, "coupling_weighted_root_mean_square_phonon_energy_meV": 34, "lambda_times_mean_square_phonon_energy_meV2": 220, "phonon_energy_below_which_half_of_lambda_lies_meV": 27, "highest_phonon_energy_meV": 70}, "ground_state": {"method": "r²SCAN", "program": "dft", "energy_above_hull_meV_per_atom": 0, "magnetic_order": "none"}, "notes_on_the_results": {"notes": ["With an eighth of the points on the mesh for the Fermi surface, λ comes out 1% higher. The full mesh's density of states is within 3% of the converged one. The phonons' own mesh wasn't refined. The phonons were calculated directly at none of the wavevectors that would double the primitive cell, so an instability there could be missed."]}, "run_times": {"this_property": ["r²SCAN single point, 2 runs (5 atoms): 6 s (5×5×5 k-mesh) and 6 s (11×11×11 k-mesh) on 4 vCPUs (AMD EPYC).", "r²SCAN relaxation (5 atoms, 500 k-points, 2 steps): 6 s on 4 vCPUs (AMD EPYC).", "r²SCAN DFPT electron–phonon coupling with its ground state, Boltzmann resistivity and Eliashberg equations (5 atoms, 9×9×9 k-mesh, 3×3×3 q-mesh, 22×22×22 fine k- and q-mesh): 19 min on 16 vCPUs (AMD EPYC).", "Together these used 5.1 vCPU-hours."]}}